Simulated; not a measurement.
{"formula": "RbMnBrCl2", "space_group": "R-3m", "property": "refractive index and optical absorption", "method": {"name": "r²SCAN+U+rVV10 by independent particles, moved to HSE06's gap, without excitons, local fields, phonons or spin–orbit coupling", "program": "dft", "known_error": "We have no test on magnets, and in our tests on 54 other crystals with direct gaps over 1.2 eV, it missed the refractive index measured below the gap by 3% on average."}, "notes": ["In a magnet one shift for all transitions is crude, and those within an ion's own shell, which colour many such crystals, are missing.", "The onsets share the error of HSE06's gap. We have no test on such salts of divalent manganese, and in our tests on ten ionic halides without moments, to which it gave 4 to 6 eV, HSE06 was 1.1 to 2.6 eV narrower than the measured band gap.", "The remaining notes are on the crystal's structure and ground state.", "In our tests on five chlorides and bromides, the gap in r²SCAN with a U was up to 1.5 eV too narrow.", "r²SCAN+U+rVV10 can choose the wrong magnetic order, or give one to a crystal that really has none."], "values": {"refractive_index_at_long_wavelengths": 1.76, "electronic_permittivity": 3.08, "refractive_index_at_589_nm": 1.79, "refractive_index_at_589_nm_by_polarisation": {"across c": 1.78, "along c": 1.8}, "birefringence_at_long_wavelengths": 0.015, "birefringence_at_589_nm": 0.015, "abbe_number": 35, "onset_of_direct_absorption_at_1_per_μm_eV": 5.11, "onset_above_band_gap_eV": 0.0, "onset_of_direct_absorption_at_10_per_μm_eV": 5.29, "direct_absorption_at_589_nm_per_μm": 0, "efficiency_of_an_ideal_solar_cell_0.5_μm_thick_by_direct_absorption_percent": 0.0}, "structure": {"cell": {"a": 7.254, "c": 27.712}, "sites": [["Rb", "3a", 0, 0, 0], ["Rb", "6c", 0, 0, 0.2194], ["Mn", "3b", 0, 0, 0.5], ["Mn", "6c", 0, 0, 0.3902], ["Br", "9e", 0.5, 0, 0], ["Cl", "18h", 0.1612, 0.8388, 0.5549]], "relaxed_in": "r²SCAN+U+rVV10 (U = 1.7 eV on Mn)", "starting_structure": "a calculated one, made by putting other elements into a structure from the Materials Project or the Crystallography Open Database and relaxing it with the learned potential PET-OMat"}, "ground_state": {"method": "r²SCAN+U+rVV10", "program": "dft", "energy_above_hull_meV_per_atom": 23, "magnetic_order": "antiferromagnetic"}, "notes_on_the_results": {"notes": ["Every transition is moved up by 0.76 eV, which makes the least direct gap 5.11 eV, as in HSE06. That is also its band gap.", "The transition across r²SCAN+U+rVV10's least direct gap is weak: its Kane energy 2|p|²/m is 0.50 eV, as a mean over polarisations (0.75 across c and 0.00 along c). Several states lie at each end, and the Kane energy is summed over those at one end. The first transition at that point whose mean Kane energy is 1 eV or more lies 0.34 eV higher.", "Some polarisation reaches 1 per μm at 5.11 eV, and at 5.34 eV all of them do, a spread of 0.23 eV. By axis, it is first reached at 5.11 eV across c and 5.34 eV along c.", "Up to 12 eV, the mean ε₂, smoothed by 0.1 eV, has peaks of 1.6 at 6.0 eV, 2.5 at 6.7 eV, 4.2 at 8.4 eV and 3.8 at 9.9 eV."]}, "run_times": {"this_property": ["HSE06 single point with band energies (30 atoms, 16 k-points, bands at 3 k-points, spin-polarised): 1.9 min on 32 vCPUs (Intel Xeon).", "r²SCAN+U+rVV10 single point with independent-particle optics (30 atoms, 50 k-points, 314 bands, k·p interpolation between the k-points, spin-polarised): 3.3 min on 16 vCPUs (Intel Xeon).", "r²SCAN+U+rVV10 single point with independent-particle optics (30 atoms, 50 k-points, 1 k-point for the optics, 103 empty bands, spin-polarised): 90 s on 16 vCPUs (Intel Xeon).", "Together these used 2.3 vCPU-hours."]}}